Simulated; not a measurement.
{"formula": "Co2FeGe", "space_group": "P4/mmm", "property": "magnetocrystalline anisotropy and orbital moments", "method": {"name": "r²SCAN with spin–orbit coupling, in the projected form, by second variation, summed by tetrahedra", "program": "dft", "known_error": "On 20 ferromagnetic metals in our tests, given their measured structures and orders, it had the measured easy direction for 16 and the anisotropy constant within a factor of two for 10, but another order can reverse its sign. r²SCAN has no unique form for spins that can tilt. On 60 random magnets with small cells, in the DFT code but with smearing, older PAW data and coarser k-meshes, the spin–orbit part in its multicollinear form, which we trust less, differed from the projected form's by a median of 21%, and had the other sign for 6. In the projected form, second variation came within 10% of self-consistent runs for 56 of the 58 of those that had both."}, "notes": ["The anisotropy is for 0 K, and includes the dipolar energy. We haven't tested the orbital moments against measurements.", "The remaining notes are on the crystal's structure and ground state.", "r²SCAN puts the magnetic metals Cr, Fe and Co too low in energy beside many of their compounds, so one that has been made can seem unstable, most of all where that element is among its competing phases.", "r²SCAN can give a metal moments that are too large, or that the real one lacks, and can choose the wrong order."], "structure": {"cell": {"a": 2.912, "c": 5.563}, "sites": [["Co", "2g", 0, 0, 0.2454], ["Fe", "1c", 0.5, 0.5, 0], ["Ge", "1d", 0.5, 0.5, 0.5]], "relaxed_in": "r²SCAN", "starting_structure": "a calculated one from the Open Quantum Materials Database"}, "values": {"anisotropy_constant_MJ_per_m3": -0.7, "anisotropy_energy_meV_per_magnetic_atom": -0.069, "easy_plane_at_right_angles_to": "c", "direction_is_clear_of_the_k_point_error": true, "field_that_turns_it_out_of_the_plane_T": 1.2, "spin_magnetisation_T": 1.49, "orbital_moments_μB": {"spins along c": {"Co": 0.052, "Fe": 0.052}, "spins along a": {"Co": 0.048, "Fe": 0.047}}}, "measured": ["Measured on Co2FeGe (full-Heusler, Fm-3m): saturation moment per atom 1.425 μB.", "Measured on Co2FeGe (full-Heusler, Fm-3m): saturation moment per atom 1.385 μB.", "Measured on FeCo2Ge (Fm-3m): saturation moment per atom 1.498 μB (polycrystal, saturation magnetization)."], "ground_state": {"method": "r²SCAN", "program": "dft", "energy_above_hull_meV_per_atom": 115, "magnetic_order": "ferromagnetic"}, "notes_on_the_results": {"notes": ["Spin–orbit coupling is added to the collinear state by second variation. In r²SCAN the spin moments within atomic spheres are Co 1.59, Fe 3.15 μB. The magnetic atoms are taken to be those of Co and Fe.", "The spins lie in the plane at right angles to c. Along c they cost 0.069 meV per magnetic atom more, so K = −0.70 MJ/m³, to within about 0.03 from the k-points and how they are summed.", "In meV per magnetic atom, the energy along a less that along c is made of −0.046 from spin–orbit coupling in second variation with smearing, +0.003 from removing the smearing and −0.026 from the dipolar fields between the atoms (without a sample's shape). Half the change in each element's spin–orbit energy is Co −0.097, Fe +0.043, Ge +0.010. That splits what two elements cause together equally between them, and would add up to the first part if second order were exact.", "Orbital moments are means over a site's atoms, projected on orthogonalised (Löwdin) atomic orbitals, in second variation, and positive where parallel to the atom's spin.", "As a magnet it has no easy axis, and so no magnetic hardness.", "The dipolar part is summed over the spin density of the run without spin–orbit coupling. It leaves out each atom's field on itself, taking an atom to be all the points that lie nearest to it.", "In its projected form, r²SCAN sees the spin density only along the direction that is being tested, so a tilt of the spins away from that direction has no exchange field.", "The finest k-mesh has 9,464 points. The directions' energies are summed on it by tetrahedra, which have no smearing but converge more slowly with the k-mesh. The density, the spin and orbital moments and the elements' shares have a Gaussian smearing of 0.1 eV. The PAW data and the cutoff, of 561 eV, are the defaults of the DFT code.", "The remaining notes are on the crystal's structure and ground state.", "The crystal lies 115 meV per atom above another structure of this formula, one from the Materials Project in space group Fm-3m."]}, "run_times": {"this_property": ["r²SCAN single point (4 atoms, 1,183 k-points, spin-polarised): 10 s on 4 vCPUs (Intel Xeon).", "NumPy and SciPy, dipolar sum over the spin density: 1 s on 4 vCPUs (Intel Xeon).", "r²SCAN single point with force-theorem magnetic anisotropy, continued from the converged state (4 atoms, 1,183 k-points, 9,464-point k-mesh for the non-self-consistent bands, spin-polarised): 86 s on 4 vCPUs (Intel Xeon).", "Together these used 6.5 vCPU-minutes."]}}